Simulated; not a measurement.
{"formula": "MgGeAs2", "space_group": "I-42d", "property": "dielectric response", "method": {"name": "r²SCAN perturbation theory, at 0 K", "program": "dft", "known_error": "In our tests against measurements, in r²SCAN, electronic permittivities of main-group and closed-shell compounds were typically 4% too high (65 crystals), and static ones under 20 were 4% off (85, mostly measured at room temperature)."}, "notes": ["In our tests on crystals that have gaps under 1.5 eV and no Pb or Bi, the electronic permittivity was up to 40% off.", "The indices and the reflectance, at normal incidence, hold well below the gap and above the vibrations, and the polarisability is by Clausius and Mossotti's relation. A single permittivity is a mean over directions, and the single index and the reflectance follow from the mean electronic permittivity. The principal indices are listed lowest first, and the birefringence is their spread.", "Tensors have x along a and y in the plane of a and b, and a Born tensor is that of the atom at its site's listed position, with a row for each direction of the field.", "The listed frequencies are harmonic, at Γ and transverse, with each degenerate set given once. Stability away from Γ wasn't calculated.", "The static permittivity is for a cell that keeps its shape, so it leaves out any part from a piezoelectric strain.", "The remaining notes are on the crystal's structure and ground state.", "The gap in r²SCAN is typically 20 to 30% too narrow, by our tests."], "structure": {"cell": {"a": 5.963, "c": 11.097}, "sites": [["Mg", "4a", 0, 0, 0], ["Ge", "4b", 0, 0, 0.5], ["As", "8d", 0.2753, 0.25, 0.125]], "relaxed_in": "r²SCAN", "starting_structure": "a calculated one from the Materials Project"}, "values": {"static_permittivity": 12.1, "electronic_permittivity": 10.0, "ionic_permittivity": 2.09, "refractive_index": 3.17, "principal_refractive_indices": [3.117, 3.117, 3.263], "birefringence": 0.146, "reflectance_below_the_gap": 0.27, "electronic_polarisability_Å3_per_formula_unit": 17.7, "static_permittivity_tensor": [[11.9, 0, 0], [0, 11.9, 0], [0, 0, 12.6]], "electronic_permittivity_tensor": [[9.72, 0, 0], [0, 9.72, 0], [0, 0, 10.6]], "born_charges_e": [{"site": "Mg", "mean": 1.9, "tensor": [[2.07, 0.32, 0], [-0.32, 2.07, 0], [0, 0, 1.55]]}, {"site": "Ge", "mean": 2.1, "tensor": [[2.05, -0.62, 0], [0.62, 2.05, 0], [0, 0, 2.21]]}, {"site": "As", "mean": -2.0, "tensor": [[-2.0, 0, 0], [0, -2.12, -0.14], [0, -0.25, -1.88]]}], "infrared_active_frequencies_cm-1": [77, 107, 110, 239, 259, 259, 277, 285, 293], "permittivity_that_each_adds": [0.01, 0.06, 0.04, 0.01, 0.1, 0.18, 0.4, 0.05, 1.25], "other_optical_frequencies_cm-1": [119, 171, 190, 202, 247, 289], "highest_polar_longitudinal_frequency_cm-1": 322}, "ground_state": {"method": "r²SCAN", "program": "dft", "energy_above_hull_meV_per_atom": 8, "magnetic_order": "none"}, "notes_on_the_results": {"notes": ["Of the 2.09 that the ions add to the mean permittivity, 1.25 comes from the vibration at 293 cm⁻¹ (kinetic energy 63% Mg and 29% As), 0.40 from that at 277 cm⁻¹ (68% Mg and 31% As) and 0.18 from that at 259 cm⁻¹ (57% As and 43% Ge). The polar vibrations' mean frequency, weighted by what each adds and taken over inverse squares, is 270 cm⁻¹. That leaves out those under 110 cm⁻¹, which together add only 0.07.", "The lowest optical vibration's kinetic energy is 68% As, 17% Mg and 15% Ge, and the highest one's 63% Mg and 29% As."]}, "run_times": {"this_property": ["r²SCAN DFPT Γ-point phonons, permittivity and Born charges with their ground state (8 atoms, 147 k-points, 256-point k-mesh for the field's response in a reduced basis): 9.6 min on 16 vCPUs (AMD EPYC).", "r²SCAN DFPT permittivity and Born charges with their ground state (8 atoms, 432 k-points, 1,176-point k-mesh for the field's response in a reduced basis): 21 min on 16 vCPUs (AMD EPYC).", "Together these used 8.3 vCPU-hours."]}}